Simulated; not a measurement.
{"title": "Ligand exchange on a hydrogen-ended face, on Si(110), with one H on each top Si atom: SiMe₃(NMe₂) binds at Si–H and loses NMe₂ as HNMe₂", "sort": "ligand exchange on a hydrogen-ended face", "process": "Steps of this sort occur in an inhibitor's adsorption for area-selective deposition. These molecules and this surface are one of many combinations that were calculated for comparison, and need not be a working process.", "equation": "Si–H* + SiMe₃(NMe₂) → Si–SiMe₃* + HNMe₂", "notation": "A star marks what is bound to the surface. Me is methyl and NMe₂ is dimethylamido.", "surface": "Si(110), with one H on each top Si atom", "molecules": ["SiMe₃(NMe₂), (dimethylamino)trimethylsilane (DMATMS)", "HNMe₂, dimethylamine"], "series": [{"series": "on several surfaces: SiMe₃(NMe₂) binds at X–H and loses NMe₂ as HNMe₂", "what_changes": "the surface", "here": "Si(110), with one H on each top Si atom"}], "method": {"slab": "The slab was cut from the bulk crystal, with 5 atomic layers and an H-capped back. The lowest layer and its H are held. The cell has r²SCAN+rVV10's own lattice constants. For this record DFT relaxed all but the 24 held atoms of the slab's 84 (Si₆₀H₂₄), in a periodic cell of 11.53 by 10.87 Å at 90° (1.25 nm²) that is 27.5 Å high.", "dft": "Plane-wave PAW DFT in our DFT code, with a cutoff of 510 eV (around which the plane waves fade out), a 2×2 mesh of k-points shifted from Γ by 0.5 and 0.5 of a step, Gaussian smearing of 0.01 eV and a dipole correction. Each gas is one molecule in a box, at the same cutoff. Structures were converged on r²SCAN+rVV10's own forces, to 0.03 eV/Å unless a doubt says otherwise, by our optimiser, in which a learned potential only chooses the next point. Each energy is then a single point with a search for lower electronic states, magnetic ones included. The values in HSE06-D3(BJ), rev-vdW-DF2, RPBE and ωB97M-V are such single points on r²SCAN+rVV10's structures, and not those methods' own minima or saddles. RPBE has no dispersion term, so can put a state that dispersion binds, as it does a large adsorbed molecule, far too high.", "search": "Paths were searched with the potential PET-MAD (PET-MAD-S 1.6, learned from r²SCAN without spin), with D3(BJ) added. From 1 choice of reacting atoms it relaxed 194 poses with the bonds half made, tried to climb from 6 of them to saddles, and drove the bonds from 20 other starts, and found 5 paths, repeats included. A second learned potential made 116 further searches for saddles and relaxed 200 poses of the adsorbed gas. One of the lowest paths was then tried in DFT. Each saddle has a negative curvature in DFT, and was followed down on both sides. A lower path, or another reaction altogether, may exist. Any barrier between the gas and the path's start wasn't searched for in DFT.", "clusters": "A value “on a cluster” is the slab's in ωB97M-V, plus the named method's less ωB97M-V's on C5H25NSi5, which is cut from each structure around the reacting atoms, with H on its 7 cut bonds. A gas is its own cluster. Those runs are our DFT code's, all-electron and scalar-relativistic, with the functionals in x2c-TZVPPall with added diffuse functions, and with no counterpoise correction. CCSD(T) is on restricted Hartree–Fock orbitals, with a frozen core and frozen natural orbitals, in x2c-TZVPPall, and MP2 adds the step to x2c-QZVPPall with diffuse functions, without extrapolating. Whatever the cluster leaves out, such as most of a molecule's binding by dispersion, stays the hybrid's. As a test of the cut, the change from r²SCAN+rVV10 to ωB97M-V in the barrier differs by 0.05 eV between cluster and slab, or 3% of that value.", "zero_point_terms": "They are harmonic, from the vibrations of 12 atoms at and around the reacting bonds, with all the others held. Each is for r²SCAN+rVV10's own states, and needn't suit a method whose value is between others. None is given for a value whose free molecule isn't wholly among those atoms. ", "warnings": "The optimiser's points go through the program's interface for dynamics, which can warn of a trajectory's energy whenever the search jumps to an unrelated structure. A real change of electronic state at a given structure shows against its single point, and is then listed as a doubt."}, "known_errors": ["This sort of step hasn't been checked against measurements. Where 17 of our saddles' energies from the gas were set against experiments, mostly for small molecules on silicon and metals, r²SCAN+rVV10 was off by 0.38 eV on average (70% of their mean size), and too low in 16. On the same structures the error was 0.30 eV (55%) in rev-vdW-DF2, 0.28 eV (51%) in RPBE.", "In 97 random steps of this kind, searched with one potential, a second search with twice the tries found a path more than 0.1 eV lower, or one with no barrier, in 16, where barriers averaged 0.9 eV. Three slower ones hadn't ended, and neither search can find a mechanism that wasn't among its routes.", "On our structures, mostly of non-metals, VASP's single points repeated 133 of r²SCAN+rVV10's barriers to 0.008 eV on average (1% of their mean size), and 159 reaction energies to 0.012 eV (1%). A finer k-mesh moved such values by under 0.01 eV on average (under 1%), and by 0.17 eV at most.", "Energies are electronic ones, extrapolated to no smearing, with no zero-point, thermal or entropy terms and no spin–orbit coupling. They hold for this slab and coverage, and the slab's size wasn't varied for this case."], "reacting_bonds": {"site_and_mechanism": "at a SiH bonded to three Si, with that group's own hydrogen", "bonds_to_form": ["H76–N99", "Si85–Si52"], "bonds_to_break": ["Si52–H76"], "bonds_free_to_break_or_stay": ["Si85–N99"]}, "outcome": "Two saddles were found on the path.", "values": [{"quantity": "barrier", "definition": "The energy of saddle 2 less that of the path's start. It's the path's largest rise from a minimum to a later saddle.", "eV": {"r²SCAN+rVV10": 1.62, "CCSD(T) on a cluster": 1.7, "HSE06-D3(BJ)": 1.55, "rev-vdW-DF2": 1.56, "RPBE": 2.04, "ωB97M-V": 1.74}, "agreement": "The slab's 4 methods with dispersion span 0.19 eV, or 12% of r²SCAN+rVV10's value.", "zero_point_term_to_add_eV": {"r²SCAN+rVV10": 0.1}}, {"quantity": "saddle's energy from the gas", "definition": "The energy of saddle 2 less that of the reactants apart. It's negative where the saddle lies below the gas's level.", "eV": {"r²SCAN+rVV10": 1.21, "CCSD(T) on a cluster": 1.21, "HSE06-D3(BJ)": 1.04, "rev-vdW-DF2": 1.13, "RPBE": 2.28, "ωB97M-V": 1.24}, "agreement": "The slab's 4 methods with dispersion agree on the sign, and span 0.20 eV, or 17% of r²SCAN+rVV10's value. RPBE, without dispersion, has the same sign as r²SCAN+rVV10."}, {"quantity": "reverse barrier", "definition": "The energy of saddle 2 less that of the path's end. It's the largest such rise on the way back from the path's end.", "eV": {"r²SCAN+rVV10": 1.17, "CCSD(T) on a cluster": 1.24, "HSE06-D3(BJ)": 1.26, "rev-vdW-DF2": 1.13, "RPBE": 1.39, "ωB97M-V": 1.23}, "agreement": "The slab's 4 methods with dispersion span 0.13 eV, or 11% of r²SCAN+rVV10's value.", "zero_point_term_to_add_eV": {"r²SCAN+rVV10": -0.01}}, {"quantity": "largest rise", "definition": "Each method's own largest rise from one state to a later one, between the reactants and the products, among the states that it calculated. In r²SCAN+rVV10 it's from the path's start to saddle 2.", "eV": {"r²SCAN+rVV10": 1.62, "CCSD(T) on a cluster": 1.7, "HSE06-D3(BJ)": 1.55, "rev-vdW-DF2": 1.56, "RPBE": 2.28, "ωB97M-V": 1.74}, "agreement": "The slab's 4 methods with dispersion span 0.19 eV, or 12% of r²SCAN+rVV10's value.", "zero_point_term_to_add_eV": {"r²SCAN+rVV10": 0.1}}, {"quantity": "adsorption energy", "definition": "The energy of the path's start less that of the reactants apart. It's negative where the gas binds, before it reacts. Only places near the reacting sites were searched.", "eV": {"r²SCAN+rVV10": -0.41, "CCSD(T) on a cluster": -0.49, "HSE06-D3(BJ)": -0.51, "rev-vdW-DF2": -0.43, "RPBE": 0.24, "ωB97M-V": -0.5}, "agreement": "The slab's 4 methods with dispersion agree on the sign, and span 0.10 eV, or 24% of r²SCAN+rVV10's value. RPBE, without dispersion, has the opposite sign to r²SCAN+rVV10."}, {"quantity": "reaction energy", "definition": "The energy of the products apart less that of the reactants apart. It's negative where the step releases energy. The surface after was relaxed from this path's end, and may not be in its lowest form.", "eV": {"r²SCAN+rVV10": 0.37, "CCSD(T) on a cluster": 0.33, "HSE06-D3(BJ)": 0.13, "rev-vdW-DF2": 0.31, "RPBE": 0.64, "ωB97M-V": 0.37}, "agreement": "The slab's 4 methods with dispersion agree on the sign, and span 0.24 eV, or 65% of r²SCAN+rVV10's value. RPBE, without dispersion, has the same sign as r²SCAN+rVV10."}, {"quantity": "reaction energy before anything leaves", "definition": "The energy of the path's end less that of the reactants apart.", "eV": {"r²SCAN+rVV10": 0.04, "CCSD(T) on a cluster": -0.03, "HSE06-D3(BJ)": -0.22, "rev-vdW-DF2": 0.0, "RPBE": 0.89, "ωB97M-V": 0.01}, "agreement": "The slab's 4 methods with dispersion disagree on the sign, and span 0.26 eV. RPBE, without dispersion, has the same sign as r²SCAN+rVV10. CCSD(T) on a cluster has the opposite sign to r²SCAN+rVV10."}, {"quantity": "desorption energy of what leaves", "definition": "The energy of the products apart less that of the path's end. It includes the surface's relaxation afterwards, and no barrier to it was searched for.", "eV": {"r²SCAN+rVV10": 0.33, "CCSD(T) on a cluster": 0.37, "HSE06-D3(BJ)": 0.35, "rev-vdW-DF2": 0.32, "RPBE": -0.24, "ωB97M-V": 0.36}, "agreement": "The slab's 4 methods with dispersion agree on the sign, and span 0.04 eV, or 12% of r²SCAN+rVV10's value. RPBE, without dispersion, has the opposite sign to r²SCAN+rVV10."}], "notes": ["A separate search over sites and conformers found no product of this equation alone that lies more than 0.05 eV below this path's.", "No rate is given, since the barrier or the vibrations that were calculated don't support one.", "HSE06-D3(BJ)'s values are less sure, since the program warned of saddle 1 and saddle 2 (dispersion reference change)."], "states": {"about": "All of these are r²SCAN+rVV10's, unless a key names another method. An atom's number is its place in the cell, and a bonded neighbour is any atom within about 1.3 times the sum of the covalent radii, which at a saddle can be a mere contact. Energies count from the surface before the step, with any arriving gas far away. An imaginary wavenumber is from DFT's curvature along a direction that the optimiser's model gave, so its size is a lower limit. Stiff vibrations are the harmonic ones above 1300 cm⁻¹, of the atoms around the reacting bonds alone. Bader's charges are left out where their basins were doubtful, and on a slab with covalent bonds between like atoms, where their signs can mislead. Löwdin's are on another scale, and are too positive by the electrons that their orbitals miss, as their mean shows. A slab's gap and edges are those of the whole thin slab at its k-points, surface states and underside included, so they aren't the material's own. Those points omit Γ, so they can overstate even the slab's gap, and serve only to compare states. Where a molecule has no bound empty level, its LUMO is a state of its box. The dipole is the whole cell's, and is positive where its positive end is on top.", "in_order": [{"state": "the surface before the step", "is": "a minimum", "lengths_Å": {"Si52–H76": 1.5}, "stiff_vibrations_per_cm": [2148], "bonded_neighbours_Å": {"Si52": "H76 1.50, Si59 2.34, Si57 2.34, Si47 2.35", "H76": "Si52 1.50"}, "loewdin_charges_e": {"Si52": 0.14, "H76": -0.05, "mean of all atoms": 0.04}, "gap_eV": {"r²SCAN+rVV10": 2.07, "HSE06-D3(BJ)": 2.5}, "band_edges_from_the_vacuum_eV": {"r²SCAN+rVV10": {"highest_filled": -5.3, "lowest_empty": -3.23}, "HSE06-D3(BJ)": {"highest_filled": -5.52, "lowest_empty": -3.02}}, "dipole_e_Å": 0.0}, {"state": "the arriving gas", "is": "a molecule of SiC₅H₁₅N", "lengths_Å": {"Si85–N99": 1.73}, "bonded_neighbours_Å": {"Si85": "N99 1.73, C90 1.87, C86 1.87, C94 1.88", "N99": "C100 1.45, C98 1.45, Si85 1.73"}, "loewdin_charges_e": {"Si85": 1.33, "N99": -0.48, "mean of all atoms": 0.03}, "homo_lumo_gap_eV": {"r²SCAN+rVV10": 4.76, "HSE06-D3(BJ)": 5.12}}, {"state": "the path's start", "is": "a minimum", "energy_eV": -0.41, "lengths_Å": {"H76–N99": 2.67, "Si85–Si52": 4.71, "Si52–H76": 1.49, "Si85–N99": 1.74}, "stiff_vibrations_per_cm": [2201], "bonded_neighbours_Å": {"Si52": "H76 1.49, Si57 2.34, Si59 2.35, Si47 2.35", "H76": "Si52 1.49", "Si85": "N99 1.74, C86 1.87, C90 1.87, C94 1.88", "N99": "C98 1.45, C100 1.45, Si85 1.74"}, "loewdin_charges_e": {"Si52": 0.15, "H76": -0.05, "Si85": 1.32, "N99": -0.48, "mean of all atoms": 0.04}, "gap_eV": {"r²SCAN+rVV10": 1.96, "HSE06-D3(BJ)": 2.5}, "dipole_e_Å": 0.1}, {"state": "saddle 1", "is": "a saddle", "energy_eV": 0.2, "lengths_Å": {"H76–N99": 1.27, "Si85–Si52": 4.14, "Si52–H76": 1.89, "Si85–N99": 1.81}, "angles_deg": {"Si52–H76–N99": 171, "Si85–N99–H76": 110, "H76–Si52–Si85": 24, "N99–Si85–Si52": 46}, "imaginary_wavenumber_per_cm": 712, "stiff_vibrations_per_cm": [1321, 1344], "bonded_neighbours_Å": {"Si52": "H76 1.89, Si57 2.35, Si59 2.35, Si47 2.36", "H76": "N99 1.27, Si52 1.89", "Si85": "N99 1.81, C90 1.85, C86 1.85, C94 1.87", "N99": "H76 1.27, C100 1.47, C98 1.48, Si85 1.81"}, "loewdin_charges_e": {"Si52": -0.23, "H76": 0.16, "Si85": 1.31, "N99": -0.34, "mean of all atoms": 0.04}, "gap_eV": {"r²SCAN+rVV10": 1.95, "HSE06-D3(BJ)": 2.39}, "dipole_e_Å": 1.06}, {"state": "intermediate 1", "is": "a minimum", "energy_eV": 0.19, "lengths_Å": {"H76–N99": 1.15, "Si85–Si52": 4.14, "Si52–H76": 2.05, "Si85–N99": 1.83}}, {"state": "saddle 2", "is": "a saddle", "energy_eV": 1.21, "lengths_Å": {"H76–N99": 1.02, "Si85–Si52": 2.66, "Si52–H76": 2.88, "Si85–N99": 2.27}, "angles_deg": {"Si52–H76–N99": 112, "Si85–N99–H76": 102, "H76–Si52–Si85": 57, "N99–Si85–Si52": 87}, "imaginary_wavenumber_per_cm": 61, "stiff_vibrations_per_cm": [1445, 3413], "bonded_neighbours_Å": {"Si52": "Si59 2.36, Si57 2.37, Si47 2.47, Si85 2.66", "H76": "N99 1.02", "Si85": "C90 1.88, C94 1.91, C86 1.93, N99 2.27, Si52 2.66", "N99": "H76 1.02, C100 1.47, C98 1.47, Si85 2.27"}, "loewdin_charges_e": {"Si52": -0.13, "H76": 0.3, "Si85": 1.01, "N99": -0.3, "mean of all atoms": 0.04}, "gap_eV": {"r²SCAN+rVV10": 2.03, "HSE06-D3(BJ)": 2.46}, "dipole_e_Å": 0.5}, {"state": "the path's end", "is": "a minimum", "energy_eV": 0.04, "lengths_Å": {"H76–N99": 1.01, "Si85–Si52": 2.4, "Si52–H76": 5.03, "Si85–N99": 4.49}, "stiff_vibrations_per_cm": [1470, 3475], "bonded_neighbours_Å": {"Si52": "Si59 2.35, Si57 2.35, Si47 2.40, Si85 2.40", "H76": "N99 1.01", "Si85": "C94 1.87, C90 1.87, C86 1.88, Si52 2.40", "N99": "H76 1.01, C100 1.45, C98 1.45"}, "loewdin_charges_e": {"Si52": -0.05, "H76": 0.27, "Si85": 0.97, "N99": -0.39, "mean of all atoms": 0.04}, "gap_eV": {"r²SCAN+rVV10": 2.05, "HSE06-D3(BJ)": 2.48}, "dipole_e_Å": 0.13}, {"state": "the surface after the step", "is": "a minimum", "lengths_Å": {"Si85–Si52": 2.4}, "bonded_neighbours_Å": {"Si52": "Si57 2.35, Si59 2.35, Si47 2.39, Si85 2.40", "Si85": "C94 1.87, C90 1.87, C86 1.88, Si52 2.40"}, "loewdin_charges_e": {"Si52": -0.05, "Si85": 0.97, "mean of all atoms": 0.04}, "gap_eV": {"r²SCAN+rVV10": 2.05, "HSE06-D3(BJ)": 2.48}, "band_edges_from_the_vacuum_eV": {"r²SCAN+rVV10": {"highest_filled": -4.98, "lowest_empty": -2.93}, "HSE06-D3(BJ)": {"highest_filled": -5.23, "lowest_empty": -2.74}}, "dipole_e_Å": 0.22}, {"state": "the leaving gas", "is": "a molecule of C₂H₇N", "lengths_Å": {"H76–N99": 1.01}, "stiff_vibrations_per_cm": [1477, 3514], "bonded_neighbours_Å": {"H76": "N99 1.01", "N99": "H76 1.01, C100 1.45, C98 1.45"}, "loewdin_charges_e": {"H76": 0.31, "N99": -0.41, "mean of all atoms": 0.04}, "homo_lumo_gap_eV": {"r²SCAN+rVV10": 5.15, "HSE06-D3(BJ)": 5.61}}]}, "structures": {"about": "Positions in Å of the reacting groups and the atoms that hold them, with the vacuum along +z. The slab is periodic in its plane, so two bonded atoms may be printed a cell apart. The minima and saddles are r²SCAN+rVV10's.", "the path's start": "Si47 9.61 8.16 12.96; Si52 9.60 9.51 14.88; Si57 7.69 10.86 14.87; Si59 11.53 10.85 14.89; H76 9.58 8.60 16.06; Si85 8.79 10.59 19.39; C86 9.47 12.19 18.71; H87 9.50 12.18 17.62; H88 8.83 13.03 19.01; H89 10.47 12.41 19.08; C90 6.97 10.42 18.99; H91 6.44 11.33 19.28; H92 6.50 9.59 19.53; H93 6.80 10.27 17.92; C94 8.99 10.59 21.26; H95 8.61 9.67 21.70; H96 8.45 11.42 21.72; H97 10.04 10.68 21.54; C98 11.08 9.30 18.55; N99 9.64 9.28 18.64; C100 9.13 7.92 18.77; H101 11.45 10.32 18.41; H102 11.42 8.71 17.69; H103 11.57 8.88 19.44; H104 9.49 7.31 17.94; H105 8.04 7.91 18.74; H106 9.46 7.44 19.70", "saddle 1": "Si47 9.61 8.19 13.05; Si52 9.60 9.42 15.07; Si57 7.74 10.83 14.85; Si59 11.48 10.83 14.86; H76 9.62 8.91 16.89; Si85 8.95 9.92 19.13; C86 9.62 11.57 18.62; H87 9.61 11.69 17.53; H88 9.00 12.36 19.04; H89 10.65 11.74 18.96; C90 7.14 9.76 18.77; H91 6.61 10.61 19.21; H92 6.70 8.85 19.17; H93 6.95 9.79 17.69; C94 9.32 9.54 20.92; H95 8.96 8.56 21.21; H96 8.82 10.27 21.56; H97 10.39 9.59 21.14; C98 11.27 8.70 18.22; N99 9.80 8.67 18.13; C100 9.30 7.29 18.29; H101 11.63 9.71 18.05; H102 11.69 8.05 17.45; H103 11.61 8.35 19.20; H104 9.72 6.67 17.49; H105 8.22 7.28 18.20; H106 9.60 6.88 19.25", "saddle 2": "Si47 9.61 8.23 13.18; Si52 9.63 9.56 15.25; Si57 7.67 10.84 14.88; Si59 11.54 10.89 14.88; H76 9.94 7.17 16.83; Si85 9.40 9.55 17.90; C86 9.58 11.46 17.78; H87 9.40 11.95 16.82; H88 8.85 11.86 18.49; H89 10.57 11.75 18.12; C90 7.59 9.14 18.16; H91 6.97 10.00 17.92; H92 7.41 8.88 19.21; H93 7.23 8.31 17.55; C94 10.25 9.53 19.61; H95 10.09 8.62 20.20; H96 9.80 10.36 20.17; H97 11.32 9.72 19.57; C98 11.46 7.22 18.18; N99 10.04 7.37 17.82; C100 9.23 6.41 18.58; H101 12.06 7.92 17.60; H102 11.82 6.21 17.99; H103 11.58 7.44 19.24; H104 9.59 5.39 18.42; H105 8.19 6.47 18.27; H106 9.30 6.64 19.64", "the path's end": "Si47 9.61 8.17 13.10; Si52 9.62 9.55 15.06; Si57 7.69 10.88 14.87; Si59 11.53 10.90 14.85; H76 9.38 5.14 17.46; Si85 9.60 9.12 17.42; C86 9.92 10.83 18.14; H87 9.36 11.62 17.65; H88 9.61 10.81 19.19; H89 10.98 11.09 18.11; C90 7.93 8.56 18.06; H91 7.15 9.30 17.87; H92 8.02 8.45 19.15; H93 7.60 7.61 17.66; C94 10.92 7.98 18.10; H95 10.64 6.94 18.05; H96 11.04 8.23 19.17; H97 11.89 8.12 17.62; C98 10.59 4.02 18.65; N99 9.35 4.74 18.39; C100 8.18 3.89 18.51; H101 11.44 4.67 18.47; H102 10.71 3.11 18.03; H103 10.61 3.71 19.70; H104 8.21 2.99 17.87; H105 7.28 4.46 18.26; H106 8.08 3.55 19.55"}, "run_times": ["search for the step's paths with the learned potential PET-MAD and D3(BJ) (106 atoms): 3,559 s on 16 vCPUs (AMD EPYC).", "first guesses at the step's saddles with the learned potential PET-MAD and D3(BJ) (106 atoms): 397 s on 16 vCPUs (AMD EPYC).", "searches for saddles and their ends with a learned potential, and not DFT, 3 runs (106 atoms): 2 to 111 s each on one shared H100.", "turning groups about their bonds, with no energies: 4 s on 4 vCPUs (AMD EPYC).", "relaxations with a learned potential, and not DFT, 2 runs (96 to 106 atoms): 19 to 34 s each on one shared H100.", "checks of the proposed structures with the learned potential PET-MAD and D3(BJ), 2 runs (106 atoms): 52 to 178 s each on 8 vCPUs (AMD EPYC).", "r²SCAN+rVV10 relaxation in our DFT code, with the learned potential PET-MAD choosing the steps, 8 runs (84 to 106 atoms): 43 to 82 s each on 16 vCPUs (AMD EPYC).", "r²SCAN+rVV10 single point in our DFT code, with a search for lower electronic states, 13 runs (84 to 106 atoms): 64 to 184 s each on 16 vCPUs (AMD EPYC, Intel Xeon).", "r²SCAN+rVV10 relaxation of a molecule in our DFT code, with the learned potential PET-MAD choosing the steps, 3 runs (10 to 22 atoms): 21 to 38 s each on 8 vCPUs (AMD EPYC).", "r²SCAN+rVV10 single point of a molecule in our DFT code, with a search for lower electronic states, 3 runs (10 to 22 atoms): 21 to 37 s each on 8 vCPUs (AMD EPYC).", "r²SCAN+rVV10 search for saddles and their ends in our DFT code, with the learned potential PET-MAD choosing the steps (106 atoms): 1,183 s on 16 vCPUs (Intel Xeon).", "search for the lowest product with the learned potential PET-MAD and D3(BJ) (106 atoms): 423 s on 16 vCPUs (AMD EPYC).", "rev-vdW-DF2 single point of a molecule in our DFT code, with a search for lower electronic states, 2 runs (10 to 22 atoms): 20 to 23 s each on 8 vCPUs (AMD EPYC).", "RPBE single point of a molecule in our DFT code, with a search for lower electronic states, 2 runs (10 to 22 atoms): 12 to 14 s each on 8 vCPUs (AMD EPYC).", "HSE06-D3(BJ) single point of a molecule in our DFT code, with a search for lower electronic states (22 atoms): 12 s on one H200.", "ωB97M-V single point of a molecule in our DFT code, with a search for lower electronic states (22 atoms): 13 s on one H200.", "HSE06-D3(BJ) single point of a molecule in our DFT code, with a search for lower electronic states (10 atoms): 27 s on 8 vCPUs (AMD EPYC).", "ωB97M-V single point of a molecule in our DFT code, with a search for lower electronic states (10 atoms): 91 s on 8 vCPUs (AMD EPYC).", "rev-vdW-DF2 single point in our DFT code, with a search for lower electronic states (84 atoms): 55 s on 16 vCPUs (AMD EPYC).", "RPBE single point in our DFT code, with a search for lower electronic states (84 atoms): 124 s on 16 vCPUs (AMD EPYC).", "HSE06-D3(BJ) single point in our DFT code, with a search for lower electronic states (84 atoms): 16 s on one H200.", "ωB97M-V single point in our DFT code, with a search for lower electronic states (84 atoms): 40 s on one H200.", "rev-vdW-DF2 single points on 5 structures in our DFT code, with a search for lower electronic states (106 atoms): 364 s on 16 vCPUs (AMD EPYC).", "RPBE single points on 5 structures in our DFT code, with a search for lower electronic states (106 atoms): 242 s on 16 vCPUs (AMD EPYC).", "HSE06-D3(BJ) single points on 5 structures in our DFT code, with a search for lower electronic states (106 atoms): 65 s on one H200.", "ωB97M-V single points on 5 structures in our DFT code, with a search for lower electronic states (106 atoms): 190 s on one H200.", "r²SCAN+rVV10 force constants by finite differences in our DFT code, 6 runs (84 to 106 atoms): 292 to 1,088 s each on 16 vCPUs (AMD EPYC).", "r²SCAN+rVV10 force constants by finite differences in our DFT code, 2 runs (10 to 22 atoms): 130 to 260 s each on 8 vCPUs (AMD EPYC).", "single points of a molecule or a capped cluster in HSE06-D3(BJ), ωB97M-V, r²SCAN+rVV10, in a triple-zeta basis, in our DFT code, 8 runs (10 to 36 atoms): 10 to 81 s each on 8 vCPUs (AMD EPYC).", "CCSD(T) of a molecule or a capped cluster in a triple-zeta basis, with MP2 in a quadruple-zeta one, in our DFT code, 2 runs (10 to 14 atoms): 21 to 69 s each on 8 vCPUs (AMD EPYC).", "CCSD(T) of a molecule or a capped cluster in a triple-zeta basis, with MP2 in a quadruple-zeta one, in our DFT code, 2 runs (22 to 26 atoms): 127 to 265 s each on 16 vCPUs (AMD EPYC).", "CCSD(T) of a molecule or a capped cluster in a triple-zeta basis, with MP2 in a quadruple-zeta one, in our DFT code, 4 runs (36 atoms): 214 to 480 s each on 32 vCPUs (AMD EPYC, Intel Xeon)."]}